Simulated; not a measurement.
{"formula": "C7H12CuN5S3", "space_group": "P2_1/m", "property": "band gap", "method": {"name": "HSE06, without phonons or spin–orbit coupling, but for the values that name the coupling", "program": "dft", "known_error": "In our tests on crystals of molecules or rare-gas atoms, HSE06's gap was 2 to 4.6 eV narrower than our G₀W₀'s and 3.8 narrower than one measured band gap, though 0.3 above one edge of absorption."}, "notes": ["Coordinates of k are in the reciprocal axes of the conventional cell."], "structure": {"cell": {"a": 5.918, "b": 14.506, "c": 6.945, "beta": 101.44}, "sites": [["Cu", "2e", 0.1602, 0.25, 0.2601], ["C", "2e", 0.6909, 0.25, 0.005], ["C", "4f", 0.0204, 0.1128, 0.7411], ["C", "4f", 0.1412, 0.0336, 0.2771], ["C", "4f", 0.2126, 0.0402, 0.7943], ["N", "2e", 0.8361, 0.25, 0.1504], ["N", "4f", 0.0821, 0.5451, 0.8004], ["N", "4f", 0.1847, 0.5553, 0.317], ["H", "4f", 0.0059, 0.1562, 0.8666], ["H", "4f", 0.0456, 0.1569, 0.6197], ["H", "4f", 0.1535, 0.609, 0.8122], ["H", "4f", 0.3246, 0.0545, 0.9356], ["H", "4f", 0.3172, 0.0352, 0.6819], ["H", "4f", 0.3435, 0.5806, 0.3733], ["S", "2e", 0.5021, 0.25, 0.8033], ["S", "4f", 0.3452, 0.119, 0.3185]], "relaxed_in": "r²SCAN+rVV10", "starting_structure": "a measured one from the Crystallography Open Database"}, "values": {"band_gap_eV": 4.41, "gap_type": "indirect", "valence_top_at": "zone-boundary point k = (0.5, 0, 0)", "conduction_bottom_at": "zone-boundary point k = (0, 0, 0.5)", "least_direct_gap_eV": 4.46, "least_direct_gap_at": "zone-boundary point k = (0.5, 0, 0)", "band_gap_with_spin_orbit_eV": 4.39}, "ground_state": {"method": "r²SCAN+rVV10", "program": "dft", "energy_above_hull_meV_per_atom": 140, "band_gap_eV": 3.3, "magnetic_order": "none"}, "notes_on_the_results": {"notes": ["The gap with spin–orbit coupling is HSE06's, less the 0.02 eV that the coupling takes from the gap in r²SCAN on this structure."]}, "run_times": {"this_property": ["HSE06 single point with band energies (56 atoms, 12 k-points, bands at 7 k-points): 20 s on 16 vCPUs (AMD EPYC).", "r²SCAN single point, 2 runs (56 atoms): 11 s (80 k-points) and 16 s (18 k-points) on 16 vCPUs.", "r²SCAN single point with band energies, 4 runs (56 atoms, 18 k-points): from 6 s (bands at 10 k-points) to 38 s (bands at 58 k-points) on 16 vCPUs, summing to 1.7 min.", "r²SCAN+SOC single point with band energies (56 atoms, 18 k-points, with a search for the band edges over many further k-points): 43 s on 16 vCPUs (Intel Xeon).", "Together these used 51 vCPU-minutes.", "Of these, the runs added for a study of the band edges with spin–orbit coupling (methods run: r²SCAN, r²SCAN+SOC) used 46 vCPU-minutes.", "A calculation may also rest on runs that weren't added for it."]}}